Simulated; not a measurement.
{"formula": "HgCdTe2", "space_group": "P3m1", "property": "point defect", "of": {"defect": "interstitial Cd"}, "method": {"name": "HSE06 supercell at one k-point, with the atoms held where r²SCAN+rVV10 left them after a search in PBEsol, and corrected for its size", "program": "VASP 6.6.1, with our DFT code for the band gap and the permittivities, and pydefect 0.10.1 for the correction", "known_error": "This sort of defect wasn't checked systematically, but donors' levels deeper than 0.1 eV were 0.3 eV from measured ones on average, and anion vacancies' 0.5 eV."}, "notes": ["Charges from +2 to 0 were calculated, in a supercell of 48 atoms whose images lie 11.9 Å apart. There, at one mean-value k-point, away from Γ, VASP relaxed eight defect structures with PBEsol, and then, with r²SCAN+rVV10, the best at each charge that the defect held. A relaxation stops, often at its first step in the second functional, once it is predicted to gain under 4 meV more in the first or 8 meV in the second, and that gain is counted. One that runs out of steps may have up to 50 meV left. The size correction (after Kumagai and Oba) uses a static permittivity of 14.0 to 14.4 by axis, from our DFT code's perturbation theory with r²SCAN. That functional gives this crystal a direct gap of only 0.24 eV, so the permittivity is a rough one, from a coarse k-mesh that avoids the points of high symmetry.", "Only its likeliest places were calculated, so a lower one may have been missed. Only the nearest neighbours are listed, so longer bonds may be left out.", "The remaining notes are on the crystal's structure and ground state.", "With spin–orbit coupling a gap in r²SCAN+rVV10 is usually too narrow, so it needn't be nearer the real one than the gap without."], "caution": "Some of these results are doubtful; see the notes after them.", "values": {"host_band_gap_eV": 0.61, "stable_charges": null, "transition_levels": [{"charges": "+2/+1", "above_valence_band_eV": null, "below_conduction_band_eV": null}, {"charges": "+1/0", "above_valence_band_eV": null, "below_conduction_band_eV": null}]}, "structure": {"cell": {"a": 4.606, "c": 7.556}, "sites": [["Hg", "1a", 0, 0, 0], ["Cd", "1b", "1/3", "2/3", 0.4985], ["Te", "1a", 0, 0, 0.3747], ["Te", "1b", "1/3", "2/3", 0.8731]], "relaxed_in": "r²SCAN+rVV10", "starting_structure": "a calculated one from the Open Quantum Materials Database"}, "ground_state": {"method": "r²SCAN+rVV10", "program": "our DFT code", "energy_above_hull_meV_per_atom": 9, "magnetic_order": "none"}, "notes_on_the_results": {"notes": ["VASP then ran HSE06 on three of the defect's structures and on the perfect cell, with the atoms held. Those are the states that were stable in r²SCAN or might become so, and the hybrid hasn't tested any other charge. The valence-band top is the perfect cell's highest level, moved by r²SCAN's step from its k-point to the true top, and the gap of 0.6 eV is HSE06's by our DFT code. Spin–orbit coupling is left out, and may narrow that gap by up to a few tenths of an eV.", "As the Fermi level rises through the gap, the defect's charge seems to go from +2 to +1, then 0. (+2/+1) isn't settled: at a charge of +1, not every starting structure settled in the search for a distortion that traps its electron. (+1/0) isn't settled: at a charge of +1, not every starting structure settled in the search for a distortion that traps its electron. It isn't known whether the defect can turn negative.", "Counting from the valence-band top, the study from r²SCAN+rVV10's energies, in the same gap, has (+2/+1) not settled; (+1/0) not settled. Not all of that study's levels are settled.", "At a charge of +2, it has 4 Te at 2.80 to 3.06 Å, 1 Hg at 2.87 Å and 3 Cd at 3.24 to 3.30 Å, and one Hg atom has moved 0.9 Å away from it.", "These further numbers aren't settled. By HSE06's own states, at +2, +1 and 0, (+2/+1) lies 0.22 eV inside the conduction band, and (+1/0) lies 0.38 eV inside the conduction band.", "Another form of this crystal is 5 meV per atom lower, so this one may be unstable to a distortion that this supercell can't hold.", "The remaining notes are on the crystal's structure and ground state.", "In r²SCAN+rVV10, a gap as narrow as this crystal's is often half the real one, or less."]}, "run_times": {"this_property": ["Our DFT code, r²SCAN single point, 2 runs (4 atoms): 4 s (75 k-points) and 8 s (320 k-points) on 4 vCPUs (AMD EPYC).", "Our DFT code, r²SCAN single point with band energies, 4 runs (4 atoms, 196 k-points): from 7 s (bands at 7 k-points) to 11 s (bands at 117 k-points) on 4 vCPUs (AMD EPYC), summing to 35 s.", "Our DFT code, HSE06 single point (4 atoms, 144 k-points): 26 s on 16 vCPUs (AMD EPYC).", "Our DFT code, HSE06 single point with band energies (4 atoms, 144 k-points, bands at 4 k-points): 45 s on 16 vCPUs (AMD EPYC).", "Our DFT code, r²SCAN DFPT permittivity and Born charges with their ground state (4 atoms, 75 k-points): 2.5 min on 4 vCPUs (AMD EPYC).", "Our DFT code, r²SCAN DFPT Γ-point phonons with their ground state (4 atoms, 75 k-points): 6.7 min on 4 vCPUs (AMD EPYC).", "pydefect, finite-size charge corrections, 13 runs: 2 to 4 s each on 4 vCPUs, summing to 32 s.", "Its runs, timed or not, include those on the perfect crystal, and the semilocal search for the defect's structures."]}}